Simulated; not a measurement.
{"property": "core-level binding energies and their shifts (XPS)", "surface": "Ru(0001), with a full layer of H in fcc hollows", "species": "HfI4 (hafnium tetraiodide), adsorbed whole. No atom of it is within bonding distance of the surface, and it has no ordinary hydrogen bond.", "structure_from": "r²SCAN+rVV10 in our DFT code relaxed it, after a search with a learned potential. It's the lowest structure found in which the adsorbate stays whole, and its reactions, which may lead lower, weren't searched for. In that functional it lies at -0.71 eV from the clean slab and the free adsorbate.", "series": ["Core levels after adsorption of compounds of Hf on Ru(0001), with a full layer of H in fcc hollows, changing the ligands", "Core levels after adsorption of the compounds MI4 on Ru(0001), with a full layer of H in fcc hollows, changing the central atom M", "Core levels after adsorption of HfI4 on Ru(0001), changing how the surface is ended"], "slab": "The slab was cut from the bulk crystal, with 4 atomic layers. The lowest 2 are held at the bulk's places. Here its cell has 64 Ru, 16 H, Hf and 4 I in all, on 1.01 nm², which makes 0.99 of the added species per nm².", "definition": "A binding energy is the energy that takes one electron out of that atom's core shell, with the other electrons relaxed and the nuclei held, as in the main line of an X-ray photoelectron spectrum (XPS). It counts from the Fermi level. For a shift from a gas, the clean face's work function is added. A shift is this line less the other, so that a positive one is a higher binding energy. Its initial-state part is the change in the depth of the shell's Kohn–Sham level without a hole, and its final-state part is the rest, which is negative where the hole is better screened. Satellites, multiplets and vibrations are left out.", "method": "Plane-wave PAW DFT in VASP 6.6.1, in r²SCAN, RPBE and PBEsol, all on that one structure, with a cutoff of 450 eV, real-space projectors, Gaussian smearing of 0.15 eV, a shifted 3×3 mesh, and the Coulomb kernel cut off across the vacuum. The PAW files are Ru, H, Hf_sv_GW and I. Each energy is the difference of two self-consistent total energies, with and without the hole (ΔSCF). The hole is spherical and has no spin, and the rest of the core is frozen. The runs have no spin. The electron goes to the Fermi level. Our own classical correction, for a charge and its mirror image with the calculated dipole, takes out the repulsion of the hole's periodic images. Charges are Bader's, from critic2, and count the hole's own. They're only a rough guide to a shift, since a hole makes its atom's basin swell, and the border between two atoms of one element moves easily. So a species' gain of Bader electrons overstates what the hole draws from the slab, most of all where its atom is bonded to the surface. A bond here is a distance within about 0.4 Å of the sum of two covalent radii.", "scale": "The calculation gives only differences, so each functional is made to match one measured line of each element, which no shift depends on: Hf 4f7/2 at 14.2 eV from the Fermi level in hafnium (as given by the X-Ray Data Booklet); I 3d5/2 at 627.56 eV in HI gas (as given by Beach, 1985); Ru 3d5/2 at 280 eV from the Fermi level in ruthenium (as given by the X-Ray Data Booklet).", "known_errors": "Our lab check was on faces of metals, clean and with atoms or small molecules. r²SCAN missed 19 measured shifts of the substrate's own top atoms by 0.07 eV on average, or 20% of their mean size (RPBE by 0.06 eV and PBEsol by 0.06 eV), and by 0.1 at most, and had the right sign in 15 of the 15 of 0.2 eV or more. It missed 34 binding energies by 0.20 eV on average, or 0.05% (RPBE by 0.26 eV and PBEsol by 0.27 eV), and by 0.7 at most. In a change of those from one species or surface to another it missed by 0.29 eV, or 23% of the changes' mean size. That met our own marks. It had no case like this one, with such a species on this sort of substrate, so these values' errors may be larger. A transition metal's own line in a compound is less sure: r²SCAN missed 6 measured shifts of Ti, Cr, Fe and Co between gases by 0.45 eV on average, or 18% (HSE06 by 0.30 eV). The scale of Hf is set in a metallic crystal, and carries over to other materials less well. On such scales r²SCAN's binding energies of gases were off from measurements by -0.1 to +0.1 eV for Sn, -1.2 to -0.3 eV for Ti, -1.1 to -0.3 eV for Cr, +0.3 to +0.4 eV for Fe and +0.2 to +0.9 eV for Co (at most 0.3%), and no other element was tested. A distance between such a line and another element's has that error too, and shifts between like compounds should be surer. On the molecules by which we chose the PAW files, r²SCAN's shifts differed on average from those of all-electron PySCF, whose whole core relaxes, by 0.04 eV for Hf (2%; 3 molecules; 0.25 eV in the final-state part alone), 0.05 eV for I (1%; 3 molecules; 0.32 eV in the final-state part alone) and 0.34 eV for Ru (5%; 3 molecules; 0.07 eV in the final-state part alone). In tests on Al, Cu or Ru, a line moved by 0.02 eV on average and 0.07 at most with the holes twice as far apart, at the same coverage (6 holes, in PBEsol); by 0.01 eV on average and 0.02 at most with a finer k-mesh (6 holes, in PBEsol); by 0.04 eV on average and 0.14 at most with a cutoff of 600 eV and exact projectors (6 holes, in r²SCAN). At the top of a tall species the holes' distance moved one by 0.11 eV. No thicker slab of a metal was tested. No shift of a surface species from a free molecule was checked against measurements, and such a one also has the error of the face's vacuum level. The lines are for this coverage, and include the field of the species in the other cells. In three PBEsol tests outside metals, a quarter of the coverage moved a line by 0.14 to 0.37 eV, or 14 to 27% of the species' change to the vacuum level. A line also depends on its structure: bonds 0.02 Å shorter moved one molecule's Hf 4f by 0.22 eV.", "substrate": {"about": "Its own lines are of a hole in a supercell of 96 atoms of the bulk crystal, at the slab's calculated lattice. The scales' crystals have lattices of their own, so even a pure metal's line can differ a little from the one that sets its scale.", "binding_energy_eV": {"Ru 3d5/2": {"r²SCAN": 279.99, "RPBE": 280.0, "PBEsol": 279.99}}, "clean_face's_work_function_eV": {"r²SCAN": 5.0, "RPBE": 4.84, "PBEsol": 5.03}, "work_function_with_the_species_in_r²SCAN_eV": 4.93}, "lines": [{"line": "Hf 4f7/2", "atom": "Hf1", "which_is": "Hf in HfI4 (which has no bond to the surface), bonded to 4 I", "atoms_like_it_with_itself": 1, "bond_lengths_ang": {"I": [2.66, 2.67, 2.67, 2.67]}, "height_over_the_clean_face's_outermost_heavy_atom_ang": 4.9, "doubt": "The hole draws much of an electron from the slab, although its species has no bond to the surface. That state may be weak in a spectrum, whose main line would then lie higher.", "binding_energy_eV": {"r²SCAN": 16.58, "RPBE": 16.35, "PBEsol": 16.28}, "shifts": [{"from": "free HfI4's Hf bonded to 4 I", "eV": {"r²SCAN": -1.71, "RPBE": -1.73, "PBEsol": -1.65}, "initial-state_part_in_r²SCAN_eV": 0.09, "final-state_part_in_r²SCAN_eV": -1.8}], "in_r²SCAN": {"bader_charge_without_and_with_the_hole_e": [1.92, 1.55], "species'_gain_of_bader_electrons_with_the_hole": 0.85, "correction_for_the_hole's_images_already_included_eV": -0.01}}, {"line": "I 3d5/2", "atom": "I2", "which_is": "I in HfI4 (which has no bond to the surface), bonded to Hf", "atoms_like_it_with_itself": 4, "bond_lengths_ang": {"Hf": [2.67]}, "height_over_the_clean_face's_outermost_heavy_atom_ang": 4.1, "doubt": "The hole draws much of an electron from the slab, although its species has no bond to the surface. That state may be weak in a spectrum, whose main line would then lie higher.", "binding_energy_eV": {"r²SCAN": 620.11, "RPBE": 620.12, "PBEsol": 620.08}, "shifts": [{"from": "free HfI4's I bonded to Hf", "eV": {"r²SCAN": -1.19, "RPBE": -1.27, "PBEsol": -1.21}, "initial-state_part_in_r²SCAN_eV": 0.11, "final-state_part_in_r²SCAN_eV": -1.3}], "in_r²SCAN": {"bader_charge_without_and_with_the_hole_e": [-0.47, 0.07], "species'_gain_of_bader_electrons_with_the_hole": 0.55, "correction_for_the_hole's_images_already_included_eV": -0.07}}], "agreement_of_the_functionals": {"shifts_whose_sign_they_agree_on": 2, "shifts_whose_sign_they_disagree_on": 0, "their_mean_span": "0.08 eV, or 5% of the shifts' mean size"}, "structure": {"about": "In Å, with z along the outward normal. The atoms with lines are numbered, and the rest of the species and the slab's nearest atoms follow.", "cell_ang": [[10.788, 0.0, 0.0], [-5.394, 9.343, 0.0], [0.0, 0.0, 24.0]], "atoms": ["Hf1 0.00 0.00 0.00", "I2 -1.31 2.15 -0.86", "I -1.21 -2.21 -0.86", "I 2.52 0.06 -0.86", "I 0.00 0.00 2.66", "H 0.01 1.56 -3.90", "H 1.32 -0.78 -3.90", "H -1.35 -0.74 -3.90", "H 0.01 -3.11 -3.90", "H -2.72 1.56 -3.90", "H 2.69 1.58 -3.90", "H 4.05 -0.77 -3.89", "H -1.36 3.92 -3.89", "H -2.71 -3.11 -3.89"]}, "run_times": ["the ground state of a slab in VASP, in PBEsol and then RPBE and then r²SCAN (85 atoms): 2,906 s on 16 vCPUs (AMD EPYC).", "a core hole of a slab in VASP, in PBEsol and then RPBE and then r²SCAN, 2 runs (85 atoms): 5,052 to 5,293 s each on 16 vCPUs (AMD EPYC)."]}